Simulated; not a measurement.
{"formula": "Ga2SbAs", "space_group": "P-4m2", "property": "point defect", "of": {"defect": "As vacancy"}, "method": {"name": "r²SCAN+rVV10 supercell at one k-point, searched from several starting structures in PBEsol, corrected for its size, and set against HSE06's band edges", "program": "VASP 6.6.1, with our DFT code for the band edges and the permittivity, and pydefect 0.10.1 for the correction", "known_error": "Seven anion vacancies' levels were 0.6 eV from measured ones on average; formation energies were 0.5 eV off for Schottky and Frenkel pairs, nearly all in halides, and a like calculation of neutral oxygen vacancies was 0.8 eV off."}, "notes": ["Charges from +3 to −3 were calculated, in a supercell of 48 atoms whose images lie 11.0 Å apart. There, at one mean-value k-point, away from Γ, VASP relaxed 23 defect structures with PBEsol, and then, with r²SCAN+rVV10, the best at each charge that the defect held. A relaxation stops, often at its first step in the second functional, once it is predicted to gain under 4 meV more in the first or 8 meV in the second, and that gain is counted. One that runs out of steps may have up to 50 meV left. The size correction (after Kumagai and Oba) uses a static permittivity of 15.9. Across a direct gap of only 0.32 eV that permittivity may be too large, and so the correction too small.", "The remaining notes are on the crystal's structure and ground state.", "The ground state's two gaps alone don't show whether spin–orbit coupling has inverted the bands.", "With spin–orbit coupling a gap in r²SCAN+rVV10 is usually too narrow, unless the bands are inverted, so it needn't be nearer the real one than the gap without."], "caution": "Some of these results are doubtful; see the notes after them.", "structure": {"cell": {"a": 4.157, "c": 5.88}, "sites": [["Ga", "2g", 0, 0.5, 0.2672], ["Sb", "1a", 0, 0, 0], ["As", "1c", 0.5, 0.5, 0.5]], "relaxed_in": "r²SCAN+rVV10", "starting_structure": "an ordered model of a disordered alloy, made by putting other elements into a structure from the Materials Project or the Crystallography Open Database and relaxing it with the learned potential PET-OMat"}, "values": {"host_band_gap_eV": 0.66, "stable_charges": null, "transition_levels": [{"charges": "+1/-1", "above_valence_band_eV": null, "below_conduction_band_eV": null}, {"charges": "-1/-2", "above_valence_band_eV": null, "below_conduction_band_eV": null}, {"charges": "-2/-3", "above_valence_band_eV": 0.59, "below_conduction_band_eV": 0.07}], "formation_energy_with_fermi_level_at_valence_band_top_eV": {"+3": 2.98, "+2": 2.85, "+1": 2.29, "0": 2.67, "-1": null, "-2": 3.06, "-3": 3.65}, "formation_energy_with_fermi_level_in_mid_gap_eV": null, "growth_for_these_energies": {"favours_the_defect": "most", "chemical_potentials_from_elements_at_0_K_eV": {"As": -0.88}, "in_equilibrium_with": ["the phases into which the crystal would decompose, in its place", "elemental Ga", "solid GaSb from the Materials Project"]}, "opposite_growth": {"chemical_potentials_from_elements_at_0_K_eV": {"As": -0.47}, "in_equilibrium_with": ["the phases into which the crystal would decompose, in its place", "elemental Sb", "solid GaAs from the Materials Project"], "adds_to_formation_energy_eV": 0.41}, "unpaired_electrons": {"+1": 0, "-1": 0, "-2": 1, "-3": 0}, "capture_of_a_carrier": {"charge_before": 0, "captures": "hole", "zero_phonon_line_eV": 0.38, "relaxation_energy_eV": 0.38, "mean_phonon_energy_meV": 9, "huang_rhys_factor": 42.3, "classical_barrier_to_nonradiative_capture_eV": 0.0, "emission_peak_if_radiative_eV": null, "emission_width_at_300_K_eV": null}}, "ground_state": {"method": "r²SCAN+rVV10", "program": "our DFT code", "energy_above_hull_meV_per_atom": 35, "magnetic_order": "none"}, "notes_on_the_results": {"notes": ["Aligned by the mean electrostatic potential, HSE06's valence-band top lies 0.14 eV below r²SCAN+rVV10's, and its conduction-band bottom 0.24 eV above r²SCAN+rVV10's, whose gap is 0.28 eV with the supercell's settings. These values leave out spin–orbit coupling, which narrows the ground state's gap by 0.18 eV. Unless it is said below, a deep level stays put while those edges move, so its depth changes by that edge's shift.", "At a charge of +1, its 4 nearest Ga (at first 2.49 Å away) move by up to 0.6 Å outwards and 0.5 Å inwards. At a charge of −2, with one unpaired electron and 47% of the atoms' spin on two Sb, one Ga atom nearby moves 2.8 Å, into the empty site, and then has 3 Ga at 2.43 Å. At a charge of −3, one Ga atom nearby moves 2.8 Å, into the empty site, and then has 3 Ga at 2.42 Å.", "At a charge of −1 it or the atoms near it can rearrange, but the best such structure that was found misses being stable by 0.19 eV where it comes nearest: its 4 nearest Ga (at first 2.49 Å away) move about 0.4 Å inwards.", "These energies put the crystal 35 meV per atom above its competing phases of other formulas, so it is taken as level with them, which narrows the chemical potentials' range or fixes them.", "At a charge of 0 the defect can capture a hole from the valence-band top, which frees 0.38 eV. The atoms then move, by 10.1 amu^½ Å in mass-weighted distance, and give 0.38 eV to phonons, which is more than that, so it gives off no light. By the forces that set off that motion, the phonons' mean energy is 9 meV, and so the Huang–Rhys factor is 42. The two states' parabolas cross 0.00 eV up, which is the classical barrier to capture without light. Any error in HSE06's gap passes into these energies. This capture is at the level (+1/0), 0.38 eV above the valence-band top and 0.29 eV below the conduction-band bottom. That isn't among the levels above, since the state at a charge of 0 misses being stable by 0.12 eV where it comes nearest. In that state, with one unpaired electron and 46% of the atoms' spin on two Ga and two Sb, one Ga atom nearby moves 1.0 Å towards the site, and then has 1 As at 2.62 Å, 2 Ga at 2.85 to 2.90 Å and 2 Sb at 2.89 Å, while one other Ga atom moves 0.6 Å away from the site. Stiff modes rule the phonons' mean energy, so the Huang–Rhys factor is a lower bound. In our tests in GaN, this method's emission peaks were 0.15 to 0.9 eV too low.", "That near the conduction-band bottom, and at so high a charge, (−2/−3) may not lie in the gap at all, given the error of the correction for the cell's size.", "The closed shell at a charge of −1 came out unstable beside a stable open one, from whose structure it wasn't started. So a lower form or spin of it may have been missed, and its energy and levels aren't settled. That charge may be the lowest in mid-gap, so the energy there isn't settled.", "These numbers aren't settled, and are only for information. The charges that came out stable are +1, −2 and −3. With the Fermi level at the valence-band top, the formation energy came out at 2.99 eV at a charge of −1. Counted from the valence-band top, the runs put the level (+1/−2) at 0.26 eV. In mid-gap the formation energy came out at 2.40 eV.", "The level (−2/−3) lies inside r²SCAN's own conduction band, and would leave the gap if it moved with that edge to HSE06's. At a charge of −2 and −3 it has in effect become Ga on As's site beside a vacancy of Ga. No barrier to that change was calculated, so a plain vacancy may persist, with other levels. Only the nearest neighbours are listed, so longer bonds may be left out.", "The remaining notes are on the crystal's structure and ground state.", "In r²SCAN+rVV10, a gap as narrow as this crystal's is often half the real one, or less."]}, "run_times": {"this_property": ["Our DFT code, r²SCAN single point, 2 runs (4 atoms): 5 s (96 k-points) and 7 s (392 k-points) on 4 vCPUs (AMD EPYC).", "Our DFT code, r²SCAN single point with band energies, 4 runs (4 atoms): from 7 s (216 k-points, bands at 13 k-points) to 9 s (216 k-points, bands at 138 k-points) on 4 vCPUs (AMD EPYC), summing to 30 s.", "Our DFT code, HSE06 single point with band energies (4 atoms, 245 k-points, bands at 3 k-points): 44 s on 16 vCPUs (AMD EPYC).", "Our DFT code, r²SCAN DFPT Γ-point phonons, permittivity and Born charges with their ground state (4 atoms, 392 k-points, 4,400-point k-mesh for the density and further k-points of its own for the field's response): 47 s on 16 vCPUs (AMD EPYC).", "pydefect, finite-size charge corrections, 28 runs: 2 to 4 s each on 4 vCPUs, summing to 62 s.", "Its runs, timed or not, include those on the perfect crystal, and any on an element, but not those behind its hull of competing phases."]}}